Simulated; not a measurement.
{"formula": "CsIn2PuI6", "space_group": "P1", "property": "magnetic ground state among collinear orders", "method": {"name": "r²SCAN+U (U = 1 eV on Pu)", "program": "dft", "known_error": "Our tests don't give its error for the magnetic order of a compound of Np or Pu, and it can choose the wrong order, or give one to a crystal that really has none."}, "notes": ["The moments are spins alone, and a site's is that within a sphere whose radius is about 0.4 of its atom's shortest bond.", "The values with spin–orbit coupling rest on a further run, with no atom moved and the spins started along c. All the others leave it out. A small change in an actinide's spin doesn't show that the coupling matters little.", "The moments on plutonium are the spins alone, without the orbital moment, which opposes the spin and is usually as large or larger. The real moments on plutonium, and their order, may be quite different, or they may vanish. With five 5f electrons plutonium's real moment is about 1 μB at most, and with six it is zero, so a larger spin here doesn't mean a larger real moment."], "caution": "Some of these results are doubtful; see the notes after them.", "values": {"magnetic_order": "ferromagnetic", "kind_of_order_is_decided_in_this_method": false, "net_moment_μB_per_formula_unit": 5.0, "magnetisation_T": 0.12, "site_moments_μB": {"Pu": 4.94}, "with_spin_orbit": {"sizes_of_spin_moments_μB": {"Pu": 4.77}, "net_spin_moment_μB_per_formula_unit": 4.87}, "without_it_on_the_same_k_points": {"sizes_of_spin_moments_μB": {"Pu": 4.94}, "net_spin_moment_μB_per_formula_unit": 5.0}, "list_of_orders": [{"order": "spins opposed in all of the Pu–Pu pairs at 8.35 Å, all at 8.80 Å and none at 9.08 Å", "energy_meV_per_magnetic_atom": -0.1}, {"order": "spins opposed in none of the Pu–Pu pairs at 8.35 Å, all at 8.80 Å and all at 9.08 Å", "energy_meV_per_magnetic_atom": -0.1}, {"order": "spins opposed in none of the Pu–Pu pairs at 8.35 Å, all at 8.80 Å and none at 9.08 Å", "energy_meV_per_magnetic_atom": -0.1}, {"order": "spins opposed in all of the Pu–Pu pairs at 8.35 Å, all at 8.80 Å and all at 9.08 Å", "energy_meV_per_magnetic_atom": -0.1}, {"order": "parallel spins", "energy_meV_per_magnetic_atom": 0}]}, "structure": {"cell": {"a": 8.353, "b": 8.803, "c": 9.076, "alpha": 63.52, "beta": 63.89, "gamma": 62.49}, "sites": [["Cs", "1a", 0, 0, 0], ["In", "1a", 0.1848, 0.1827, 0.4234], ["In", "1a", 0.6944, 0.7033, 0.8713], ["Pu", "1a", 0.5036, 0.5211, 0.445], ["I", "1a", 0.1465, 0.7343, 0.6751], ["I", "1a", 0.3253, 0.5411, 0.1917], ["I", "1a", 0.4306, 0.1581, 0.6612], ["I", "1a", 0.537, 0.8989, 0.1938], ["I", "1a", 0.7595, 0.4268, 0.6628], ["I", "1a", 0.8861, 0.3677, 0.1797]], "relaxed_in": "r²SCAN+U (U = 1 eV on Pu)", "starting_structure": "a calculated one from the Alexandria database"}, "ground_state": {"method": "r²SCAN+U", "program": "dft", "energy_above_hull_meV_per_atom": 35}, "notes_on_the_results": {"notes": ["By their coarse meshes of k-points, the list's energies can be several meV off.", "The crystal's relaxation began in space group R3 with 10 atoms in the primitive cell, and didn't keep that symmetry.", "The magnetic order is undecided, since the lowest states are too close to rank with confidence. One of them has opposed spins and no net moment, and the values are for another. The spins lie 8.4 Å or more apart and hardly couple, so they would be paramagnetic at all but the lowest temperatures.", "No state is clearly lower than this one, of those found from eight collinear starts. The list's distances and energies, per Pu, are from rougher runs with fewer k-points, on the structure relaxed from parallel spins. With the full k-points, and relaxed only where that promised a gain, the best other state lies 0.1 meV per Pu lower. That is so slight that parallel spins are shown by convention. The list leaves out further states, from 0.0 up.", "The electrons with a U may settle in several states, and this is the lowest that a search found in this cell. The orbitals with a U have less symmetry than the starting structure, and the atoms were free to follow. An order of f orbitals can distort a crystal far more here than it really does."]}}